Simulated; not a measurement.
{"formula": "Mg2CdZnSe4", "space_group": "I-42m", "property": "point defect", "of": {"defect": "N on Se's site"}, "method": {"name": "HSE06 supercell at one k-point, with the atoms held where r²SCAN+rVV10 left them after a search in PBEsol, and corrected for its size", "program": "VASP 6.6.1, with our DFT code for the band gap and the permittivities, and pydefect 0.10.1 for the correction", "known_error": "Only two deep acceptors' levels were checked, which were 0.06 and 0.13 eV deeper than measured; it binds localised holes less deeply than our study in r²SCAN, by up to 2 eV in the widest gaps."}, "notes": ["Charges from +3 to −1 were calculated, in a supercell of 48 atoms whose images lie 11.0 Å apart. There, at one mean-value k-point, away from Γ, VASP relaxed 17 defect structures with PBEsol, and then, with r²SCAN+rVV10, the best at each charge that the defect held. A relaxation stops, often at its first step in the second functional, once it is predicted to gain under 4 meV more in the first or 8 meV in the second, and that gain is counted. One that runs out of steps may have up to 50 meV left. The size correction (after Kumagai and Oba) uses a static permittivity of 7.9 to 8.1 by axis.", "Only the nearest neighbours are listed, so longer bonds may be left out.", "The remaining notes are on the crystal's structure and ground state.", "The gap in r²SCAN+rVV10 is typically 20 to 30% too narrow, by our tests."], "caution": "Some of these results are doubtful; see the notes after them.", "structure": {"cell": {"a": 5.918, "c": 11.706}, "sites": [["Mg", "4d", 0, 0.5, 0.25], ["Cd", "2a", 0, 0, 0], ["Zn", "2b", 0, 0, 0.5], ["Se", "8i", 0.2359, 0.2359, 0.3755]], "relaxed_in": "r²SCAN+rVV10", "starting_structure": "a calculated one from the Alexandria database"}, "values": {"host_band_gap_eV": 2.71, "stable_charges": [1, -1], "transition_levels": [{"charges": "+1/-1", "above_valence_band_eV": 0.6, "below_conduction_band_eV": 2.12}]}, "ground_state": {"method": "r²SCAN+rVV10", "program": "our DFT code", "energy_above_hull_meV_per_atom": 20, "magnetic_order": "none"}, "notes_on_the_results": {"notes": ["VASP then ran HSE06 on five of the defect's structures and on the perfect cell, with the atoms held. Those are the states that were stable in r²SCAN or might become so, and the hybrid hasn't tested any other charge. The valence-band top is the perfect cell's highest level, moved by r²SCAN's step from its k-point to the true top, and the gap of 2.7 eV is HSE06's by our DFT code.", "As the Fermi level rises through the gap, the defect's charge goes from +1 to −1. (+1/−1) lies 0.60 eV above the valence-band top and 2.12 eV below the conduction-band bottom. It takes more than one electron at once (negative U), and there the charge 0 lies 0.29 eV higher.", "Counting from the valence-band top, the study from r²SCAN+rVV10's energies, in the same gap, has (+1/0) unsettled at 0.27 eV; (0/−1) at 0.54 eV. That study's energy at a charge of 0 isn't plain r²SCAN's, whose self-interaction tends to spread a carrier. The trapped hole's energy is taken from its orbital, as calculated in the same structure without that carrier.", "At a charge of −1, it has 1 Zn at 1.95 Å, 2 Mg at 2.02 Å and 1 Cd at 2.21 Å, where Se had 1 Zn at 2.45 Å, 2 Mg at 2.56 Å and 1 Cd at 2.65 Å. At a charge of +1, it has 1 Zn at 2.00 Å, 1 Se at 2.00 Å and 2 Mg at 2.08 Å, where Se had 1 Zn at 2.45 Å, 2 Mg at 2.56 Å and 1 Cd at 2.65 Å (of which 1 Cd is now 4.38 Å away), and lies 1.1 Å off the site, and one Se atom has moved 1.0 Å towards the defect's site.", "With self-interaction taken out, the study in r²SCAN traps a hole 0.54 eV from the valence-band top, at a charge of 0. Methods can differ by half an eV or more on such a carrier, even on one structure.", "HSE06 often makes so wide a gap too narrow, by a few tenths of an eV or, in the widest, by over 2 eV, so levels may lie further from one edge or both than is given, and one just inside the true gap may be missed."]}, "run_times": {"this_property": ["Our DFT code, r²SCAN single point, 2 runs (8 atoms): 6 s (75 k-points) and 11 s (200 k-points) on 4 vCPUs.", "Our DFT code, r²SCAN single point with band energies, 3 runs (8 atoms): from 5 s (75 k-points, bands at 3 k-points) to 17 s (75 k-points, bands at 49 k-points) on 4 vCPUs, summing to 30 s.", "Our DFT code, HSE06 single point (8 atoms, 75 k-points): 55 s on 16 vCPUs (AMD EPYC).", "Our DFT code, r²SCAN DFPT Γ-point phonons, permittivity and Born charges with their ground state (8 atoms, 75 k-points, further k-points of its own for the field's response): 23 s on 16 vCPUs (AMD EPYC).", "pydefect, finite-size charge corrections, 30 runs: 2 to 4 s each on 4 vCPUs, summing to 80 s.", "Its runs, timed or not, include those on the perfect crystal, and the semilocal search for the defect's structures."]}}